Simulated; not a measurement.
{"formula": "RbLiMnBr4", "space_group": "P2_1/m", "property": "relaxed structure and formation energy", "method": {"name": "r²SCAN+U+rVV10 (U = 1.7 eV on Mn)", "program": "dft", "known_error": "On oxides and halides with a U in our tests, it missed measured formation enthalpies by 0.03 eV per atom and volumes by 2% on average. Its competing phases and elements may have used any of our builds. Put on one zero, their energies agreed within 0.13 meV per atom in nine of ten, but about one magnetic run in fifty ended in another state."}, "notes": ["The hull is built from a list of measured and predicted phases of these elements, in the same method. Most of those were relaxed by a learned potential and then loosely by DFT, which in a few left the potential's cell as it was.", "The energies of the metals with a U, and of O₂, F₂ and Cl₂, each have a shift that is fitted to measured formation enthalpies.", "A label such as Br1 counts that element's sites, in the structure's order.", "The formation energy is relative to bcc Rb, bcc Li, Mn's fitted energy and solid Br₂.", "Our list of phases has no other structure of this formula, so none was compared.", "In our tests on five chlorides and bromides, the gap in r²SCAN with a U was up to 1.5 eV too narrow.", "r²SCAN+U+rVV10 can choose the wrong magnetic order, or give one to a crystal that really has none."], "structure": {"cell": {"a": 6.514, "b": 7.482, "c": 8.977, "beta": 103.58}, "sites": [["Rb", "2e", 0.2222, 0.25, 0.0717], ["Li", "2e", 0.3129, 0.25, 0.6639], ["Mn", "2e", 0.8102, 0.25, 0.6523], ["Br", "2e", 0.4837, 0.25, 0.4423], ["Br", "2e", 0.6433, 0.25, 0.8864], ["Br", "4f", 0.0763, 0.0004, 0.7199]], "relaxed_in": "r²SCAN+U+rVV10 (U = 1.7 eV on Mn)", "before_relaxation": {"source": "a calculated one from the Alexandria database", "space_group": "P2_1/m", "cell": {"a": 6.572, "b": 8.585, "c": 9.175, "beta": 103.04}, "sites": [["Rb", "2e", 0.2094, 0.25, 0.0989], ["Li", "2e", 0.3068, 0.25, 0.6832], ["Mn", "2e", 0.804, 0.25, 0.6874], ["Br", "2e", 0.4983, 0.25, 0.4726], ["Br", "2e", 0.6285, 0.25, 0.9073], ["Br", "4f", 0.0618, 0.0302, 0.7323]]}}, "values": {"formation_energy_eV_per_atom": -1.563, "energy_above_hull_meV_per_atom": 65, "band_gap_eV": 4.07, "gap_is_direct": true, "least_direct_gap_eV": 4.07, "density_g_per_cm3": 3.65, "volume_Å3_per_atom": 30.38, "magnetic_order": "antiferromagnetic", "kind_of_order_is_decided_in_this_method": true, "net_moment_μB_per_formula_unit": 0.0, "dimensions_of_bonding": 3, "is_polar": false, "nearest_neighbours_Å": {"Mn–Br": 2.49, "Li–Br": 2.5, "Rb–Br": 3.36}, "neighbours": {"Rb": "9 Br at 3.36 to 3.84 Å and 1 Li at 3.84 Å", "Li": "4 Br (1 at 2.50, 2 at 2.55 and 1 at 2.57 Å) [LiBr₄, with angles of 94, 100, 106 and 124°]", "Mn": "4 Br (1 at 2.49, 2 at 2.52 and 1 at 2.58 Å) [MnBr₄, with angles of 95, 100, 102 and 127°]", "Br1": "1 Mn at 2.49 Å, 1 Li at 2.50 Å and 1 Rb at 3.36 Å", "Br2": "1 Li at 2.57 Å, 1 Mn at 2.58 Å and 4 Rb (1 at 3.53, 1 at 3.75 and 2 at 3.84 Å)", "Br3": "1 Mn at 2.52 Å, 1 Li at 2.55 Å and 2 Rb at 3.54 and 3.60 Å"}, "shortest_distances_of_other_pairs_Å": {"Li–Mn": 3.25}, "lowest_mixture_of_other_formulas": [{"formula": "RbMnBr3", "space_group": "Pnma", "share_of_atoms": 0.714, "formation_energy_eV_per_atom": -1.585, "structure_is_by_analogy": true}, {"formula": "LiBr", "space_group": "Fm-3m", "share_of_atoms": 0.286, "formation_energy_eV_per_atom": -1.736, "structure_is_from": "the Materials Project"}], "energy_above_that_mixture_meV_per_atom": 65}, "notes_on_the_results": {"notes": ["DFT reaches this structure both by itself and after a learned potential has taken the relaxation's first steps. No distortion of lower symmetry was looked for, except any that an order of spins or orbitals brings, so the crystal may be unstable against one.", "Through its 4 Br, Li shares edges with 2 Mn. Through its 4 Br, Mn shares edges with 2 Li. That count leaves out Rb.", "Occupations of the d shells' natural orbitals, out of 1 for each spin, with U = 1.7 eV on Mn: Mn, majority 1.00 × 4, 0.99 and minority 0.09, 0.08, 0.06, 0.04, 0.03.", "The band gap is direct, at Γ. The valence bands are as high at the zone-boundary point k = (0, 0, 0.5), to within 0.01 eV. Here k is in the reciprocal axes of the conventional cell."]}, "run_times": {"relaxation_and_ground_state": ["The learned potential PET-OMat, first guess at the structure, which DFT may not use (14 atoms): 10 s on 4 vCPUs (AMD EPYC).", "r²SCAN+U+rVV10 single point, 5 runs (14 atoms, spin-polarised): from 17 s to 29 s (both of those: 24 k-points, light settings) on 4 vCPUs (Intel Xeon), summing to 1.9 min.", "r²SCAN+U+rVV10 single point, 18 runs (spin-polarised): from 8 s (14 atoms, 24 k-points) to 33 s (28 atoms, 30 k-points, light settings) on 16 vCPUs (Intel Xeon), summing to 4.8 min.", "r²SCAN+U+rVV10 relaxation, 4 runs (14 atoms, spin-polarised): from 10 s (18 k-points, 2 steps) to 20 s (20 k-points, 10 steps) on 16 vCPUs (Intel Xeon), summing to 60 s.", "r²SCAN+U+rVV10 single point with band energies, 2 runs (14 atoms, 90 k-points, spin-polarised): 34 s (bands at 20 k-points) and 50 s (bands at 71 k-points) on 16 vCPUs (Intel Xeon).", "Together these used 2.1 vCPU-hours."]}}